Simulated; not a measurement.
{"material": "amorphous SiO₂/largely crystalline HfO₂ with an oxide layer of 75% Ge and 25% Pr", "family": "dipole layers between amorphous silica and largely crystalline hafnia", "design": {"dopant": "Ge", "codopant": "Pr", "share": 25}, "added_cations_1e14_per_cm2": {"Ge": 5.44, "Pr": 1.81}, "method": "Learned potentials made this structure. NEP89 quenched the two films, and PET-MAD relaxed them, and then, with every mass set to 25 u, melted the middle of the stack at 5000 K, held it at 3200 K for 4.5 ps, cooled it to 1400 K in 9 ps and then to 100 K, and relaxed it. r²SCAN in our DFT code at 500 eV (PAW, Γ point, dipole correction) then relaxed it for up to 12 steps, towards 0.12 eV/Å. Atoms tagged 0 stayed where the potentials put them, and those tagged 2 moved as one body. The undoped stacks' and crystalline oxides' values were calculated beforehand in our DFT code, with the same PAW files. A threshold shift is the vacuum step of a blank, which is the same stack with a layer of HfO₂, less this stack's. The learned potential is poor for open 4f shells, so it melted La in place of Pr, and only the DFT relaxation tells the two apart. There Pr is trivalent, with its 4f electrons held in the core, so their levels are left out of the gap.", "check_against_measurements": "This method missed its check: for six elements, differences between mean shifts were 0.32 V off, where 0.25 was allowed and predicting no change gives 0.44. That supports a large change's direction, and not its size. The other quantities are unchecked. No measured shift was compared for Ge. No measured shift was compared for Pr.", "limits": "There is no silicon channel, gate metal or fixed charge, and the layer was put at the interface by hand. The potentials have no explicit long-range electrostatics. PET-MAD's energies favour large dipoles more than r²SCAN's do, so it probably exaggerates differences between layers. The slab's free faces can set its gap. The melt's height is fixed by an assumed volume for each oxide, which the added thickness mostly repeats.", "note": "This is one small glass. Its step scatters from glass to glass by 0.6 to 1.2 V, depending on the layer, so only the mean of many is a prediction. A state's shares are as our DFT code divides it among the atoms, and another division would give other shares.", "caution": "Some of these results are doubtful; see the notes after them.", "zero_of_the_shifts": "The blank only adds HfO₂ to HfO₂, which should shift nothing, yet its vacuum step lies 0.26 ± 0.05 V from that of the stack with no layer, for an unknown cause. So the zero of these shifts is unsure by about that much, and those from the blank were mostly more negative than the measured ones. This layer's mean shift is negative from the blank and positive from the stack with no layer, so the calculation doesn't show which way it moves a threshold.", "threshold_shift_of_all_cells_V": {"mean": -0.194, "standard_error": 0.071, "cells": 126, "mean_from_the_stack_with_no_layer": 0.079}, "r2SCAN": {"vacuum_step_hafnia_less_silica_eV": -1.874, "slab_gap_eV": 3.584, "highest_filled_state_shares": {"Si": 0.03, "O": 0.96, "Hf": 0.0, "Ge": 0.01, "Pr": 0.0}, "lowest_empty_state_shares": {"Si": 0.0, "O": 0.4, "Hf": 0.59, "Ge": 0.01, "Pr": 0.0}, "threshold_shift_V": 0.348, "largest_force_left_eV_per_angstrom": 0.077, "dopants": {"Ge": {"effective_coordination_number": 4.35, "oxygen_bond_angstrom": 1.785, "share_of_its_oxygens_on_Si": 0.32, "share_of_its_oxygens_on_Hf": 0.55}, "Pr": {"effective_coordination_number": 6.0, "oxygen_bond_angstrom": 2.455, "share_of_its_oxygens_on_Si": 0.33, "share_of_its_oxygens_on_Hf": 0.5}}, "Si_O_Si_bridges": 42, "oxygens_on_one_Si": 12, "O_O_bonds": 0}, "structure_from_the_learned_potentials": {"cell_angstrom": [10.5, 10.5, 29.0], "elements": "Si Si O O Si O Si O Si Si O O O O O O Si O O Si O O Si O O O O O Si O O O O Si O O Si Si O O Si O Si Si O O Si Si O O O O O O Si O O O O O O O Si O O Si O Si Si O O Si O O O Hf Hf O Hf Hf O Hf Hf O O O O O O Hf O O O O O O O O O Hf Hf O O O Hf Hf O O O Hf O O O O Hf O Hf O O Hf Hf O Hf Hf Hf Hf O O O O O Hf O Hf O O O O O Hf O O O Hf O Ge Ge O O O Ge Ge O O O O O O Ge Ge O Pr Pr O O O O", "tags": "10101111000111100010000110110000000110011110001110101001110001100001000111221222111212212211122122212112111212222121112212112121112222112121112211111111111111111111111", "positions_angstrom": [[4.598, 4.169, 11.887], [3.743, 7.962, 6.043], [8.457, 9.655, 13.168], [6.683, 7.696, 7.938], [10.136, 6.297, 11.524], [1.269, 7.958, 9.299], [8.12, 0.311, 14.354], [2.718, 5.628, 9.102], [7.82, 4.75, 7.096], [2.595, 2.684, 7.372], [5.491, 1.182, 6.209], [2.864, 7.102, 13.46], [7.258, 7.119, 12.783], [10.184, 2.71, 13.086], [6.078, 9.607, 10.092], [7.615, 5.301, 8.614], [2.109, 6.927, 8.352], [10.08, 1.79, 8.209], [2.58, 9.39, 11.881], [6.416, 6.373, 8.822], [4.412, 10.348, 8.171], [3.906, 3.559, 7.691], [4.159, 0.345, 6.635], [8.014, 2.907, 11.581], [4.92, 8.203, 12.036], [9.396, 4.462, 6.932], [7.115, 9.998, 15.279], [4.408, 0.793, 10.67], [6.806, 7.455, 6.326], [1.114, 6.364, 7.22], [6.284, 1.548, 8.706], [2.072, 2.208, 8.808], [2.573, 7.153, 5.191], [4.028, 4.717, 8.812], [5.128, 5.672, 8.159], [10.447, 3.045, 10.446], [10.143, 8.098, 9.429], [6.64, 1.864, 7.14], [7.368, 5.939, 6.07], [6.773, 0.686, 11.927], [1.661, 0.22, 11.894], [5.136, 5.605, 12.39], [9.668, 9.172, 12.186], [9.496, 8.738, 6.398], [3.752, 9.564, 5.743], [1.523, 3.654, 6.699], [9.546, 3.372, 11.77], [0.627, 1.921, 9.48], [4.479, 4.109, 10.268], [0.493, 5.216, 5.003], [6.259, 6.709, 10.356], [6.892, 3.44, 6.863], [3.092, 4.17, 12.59], [9.544, 8.254, 7.959], [1.056, 6.641, 5.628], [9.618, 6.7, 10.059], [9.662, 9.218, 10.546], [1.076, 0.692, 10.462], [3.296, 7.754, 7.607], [2.926, 1.389, 6.482], [8.011, 1.134, 6.743], [2.145, 1.318, 12.977], [6.925, 2.158, 12.504], [10.473, 7.84, 5.446], [5.292, 7.533, 5.71], [9.605, 1.288, 6.715], [10.063, 10.273, 6.333], [5.34, 0.371, 9.365], [0.107, 3.94, 5.995], [7.954, 8.522, 5.856], [10.096, 2.412, 5.606], [5.967, 6.911, 11.914], [0.017, 8.279, 15.186], [6.235, 0.102, 18.211], [1.922, 4.002, 22.18], [8.641, 0.501, 23.562], [2.54, 4.335, 16.951], [4.64, 7.507, 21.987], [3.395, 0.503, 23.572], [6.056, 2.252, 22.461], [0.876, 5.685, 16.625], [0.98, 7.576, 19.297], [0.755, 1.629, 14.358], [9.892, 4.005, 21.976], [8.475, 0.062, 19.806], [9.891, 0.504, 21.98], [4.691, 2.256, 23.938], [0.616, 9.335, 20.316], [4.64, 0.507, 21.984], [0.808, 5.753, 22.462], [1.008, 5.718, 14.103], [8.68, 4.337, 19.231], [8.878, 5.23, 15.104], [9.89, 7.504, 21.977], [1.921, 7.505, 22.182], [3.545, 0.086, 18.276], [9.939, 2.256, 23.936], [7.499, 9.254, 23.986], [7.498, 5.749, 23.991], [0.024, 9.748, 16.6], [6.056, 9.253, 22.464], [0.819, 5.696, 20.312], [5.353, 9.349, 20.414], [2.248, 2.253, 23.997], [7.938, 6.16, 18.842], [4.86, 0.645, 19.681], [9.579, 0.564, 15.099], [2.249, 9.254, 23.996], [5.7, 7.627, 15.265], [3.393, 7.503, 23.573], [7.17, 0.503, 22.17], [4.641, 4.011, 21.986], [1.92, 0.503, 22.183], [3.434, 2.302, 19.582], [0.808, 2.253, 22.465], [5.855, 5.729, 20.184], [5.151, 6.398, 16.641], [4.785, 7.914, 17.768], [9.94, 9.249, 23.936], [8.644, 7.5, 23.563], [4.663, 3.859, 19.88], [7.497, 2.251, 23.985], [2.161, 1.482, 17.938], [4.826, 7.54, 19.784], [0.807, 9.252, 22.465], [1.758, 7.327, 15.48], [7.171, 4.003, 22.171], [9.669, 6.967, 18.647], [5.929, 2.377, 20.217], [3.339, 5.878, 15.851], [7.167, 7.501, 22.178], [3.393, 4.003, 23.573], [9.939, 5.75, 23.933], [8.644, 4.0, 23.561], [0.931, 3.353, 15.464], [7.103, 8.007, 19.213], [4.69, 5.754, 23.948], [0.368, 2.037, 20.367], [2.247, 5.754, 23.993], [10.467, 3.987, 19.797], [3.244, 2.55, 16.657], [4.188, 4.799, 18.136], [4.692, 9.256, 23.942], [6.053, 5.751, 22.469], [1.367, 8.318, 17.394], [3.557, 8.769, 13.233], [5.385, 10.142, 11.702], [7.551, 1.8, 13.981], [0.307, 10.206, 12.718], [1.233, 5.981, 11.385], [10.176, 0.376, 20.028], [7.628, 9.587, 18.619], [0.318, 0.488, 18.334], [4.708, 10.167, 13.41], [7.028, 5.919, 17.142], [3.012, 8.92, 14.981], [1.459, 0.651, 16.09], [1.284, 3.474, 18.312], [10.486, 4.834, 15.308], [2.191, 5.64, 12.771], [8.72, 9.285, 17.302], [8.058, 7.456, 14.809], [4.976, 9.833, 16.093], [9.423, 4.97, 12.03], [2.928, 7.23, 19.603], [5.543, 3.018, 12.513], [9.938, 7.588, 12.531]]}, "structure_after_r2SCAN": {"cell_angstrom": [10.5, 10.5, 29.0], "elements": "Si Si O O Si O Si O Si Si O O O O O O Si O O Si O O Si O O O O O Si O O O O Si O O Si Si O O Si O Si Si O O Si Si O O O O O O Si O O O O O O O Si O O Si O Si Si O O Si O O O Hf Hf O Hf Hf O Hf Hf O O O O O O Hf O O O O O O O O O Hf Hf O O O Hf Hf O O O Hf O O O O Hf O Hf O O Hf Hf O Hf Hf Hf Hf O O O O O Hf O Hf O O O O O Hf O O O Hf O Ge Ge O O O Ge Ge O O O O O O Ge Ge O Pr Pr O O O O", "tags": "10101111000111100010000110110000000110011110001110101001110001100001000111221222111212212211122122212112111212222121112212112121112222112121112211111111111111111111111", "positions_angstrom": [[4.662, 4.113, 11.865], [3.743, 7.962, 6.043], [8.531, 9.585, 13.151], [6.683, 7.696, 7.938], [10.155, 6.227, 11.491], [1.269, 7.942, 9.309], [8.185, 0.24, 14.332], [2.72, 5.625, 9.1], [7.82, 4.75, 7.096], [2.595, 2.684, 7.372], [5.491, 1.182, 6.209], [2.882, 7.014, 13.362], [7.379, 7.021, 12.723], [10.221, 2.647, 13.087], [6.076, 9.597, 10.079], [7.615, 5.301, 8.614], [2.109, 6.927, 8.352], [10.08, 1.79, 8.209], [2.639, 9.312, 11.816], [6.416, 6.373, 8.822], [4.412, 10.348, 8.171], [3.906, 3.559, 7.691], [4.159, 0.345, 6.635], [8.056, 2.835, 11.573], [5.011, 8.144, 12.077], [9.396, 4.462, 6.932], [7.188, 9.918, 15.241], [4.442, 0.803, 10.684], [6.806, 7.455, 6.326], [1.114, 6.364, 7.22], [6.284, 1.548, 8.706], [2.072, 2.208, 8.808], [2.573, 7.153, 5.191], [4.028, 4.717, 8.812], [5.128, 5.672, 8.159], [10.485, 2.989, 10.462], [10.141, 8.062, 9.421], [6.64, 1.864, 7.14], [7.368, 5.939, 6.07], [6.82, 0.614, 11.958], [1.728, 0.149, 11.811], [5.215, 5.537, 12.391], [9.73, 9.107, 12.166], [9.496, 8.738, 6.398], [3.752, 9.564, 5.743], [1.523, 3.654, 6.699], [9.58, 3.316, 11.776], [0.639, 1.882, 9.469], [4.52, 4.093, 10.249], [0.493, 5.216, 5.003], [6.268, 6.704, 10.351], [6.892, 3.44, 6.863], [3.154, 4.094, 12.547], [9.544, 8.254, 7.959], [1.056, 6.641, 5.628], [9.625, 6.654, 10.037], [9.658, 9.175, 10.537], [1.092, 0.609, 10.396], [3.296, 7.754, 7.607], [2.926, 1.389, 6.482], [8.011, 1.134, 6.743], [2.205, 1.269, 12.87], [6.976, 2.096, 12.509], [10.473, 7.84, 5.446], [5.292, 7.533, 5.71], [9.605, 1.288, 6.715], [10.063, 10.273, 6.333], [5.342, 0.369, 9.364], [0.107, 3.94, 5.995], [7.954, 8.522, 5.856], [10.096, 2.412, 5.606], [6.045, 6.848, 11.923], [0.148, 8.128, 15.09], [6.396, -0.139, 18.112], [2.094, 3.747, 22.053], [8.814, 0.246, 23.435], [2.702, 4.164, 16.867], [4.812, 7.251, 21.86], [3.567, 0.248, 23.445], [6.228, 1.997, 22.335], [1.032, 5.526, 16.62], [1.115, 7.329, 19.161], [0.832, 1.512, 14.277], [10.064, 3.75, 21.849], [8.654, -0.236, 19.684], [10.063, 0.248, 21.853], [4.863, 2.001, 23.811], [0.808, 9.096, 20.19], [4.813, 0.251, 21.857], [0.98, 5.498, 22.335], [1.098, 5.572, 14.081], [8.83, 4.086, 19.088], [9.011, 5.17, 15.123], [10.062, 7.249, 21.85], [2.093, 7.25, 22.055], [3.713, -0.096, 18.098], [10.111, 2.0, 23.809], [7.671, 8.999, 23.859], [7.67, 5.494, 23.864], [0.148, 9.592, 16.482], [6.228, 8.998, 22.337], [0.971, 5.44, 20.195], [5.438, 9.093, 20.28], [2.42, 1.998, 23.87], [8.052, 5.912, 18.75], [5.009, 0.397, 19.548], [9.659, 0.459, 15.058], [2.421, 8.998, 23.87], [5.848, 7.478, 15.162], [3.565, 7.248, 23.447], [7.342, 0.248, 22.043], [4.813, 3.755, 21.859], [2.093, 0.248, 22.057], [3.603, 2.08, 19.469], [0.98, 1.997, 22.338], [6.052, 5.48, 20.078], [5.3, 6.206, 16.481], [4.911, 7.69, 17.646], [10.112, 8.994, 23.809], [8.816, 7.244, 23.436], [4.849, 3.606, 19.755], [7.669, 1.995, 23.858], [2.305, 1.296, 17.79], [4.967, 7.278, 19.645], [0.979, 8.997, 22.338], [1.881, 7.161, 15.414], [7.343, 3.748, 22.045], [9.777, 6.753, 18.591], [6.099, 2.113, 20.093], [3.466, 5.703, 15.739], [7.339, 7.246, 22.051], [3.565, 3.748, 23.446], [10.112, 5.495, 23.806], [8.816, 3.745, 23.434], [1.03, 3.207, 15.422], [7.23, 7.776, 19.11], [4.862, 5.498, 23.821], [0.527, 1.787, 20.249], [2.42, 5.498, 23.866], [10.606, 3.743, 19.677], [3.383, 2.383, 16.532], [4.364, 4.595, 18.038], [4.864, 9.0, 23.816], [6.226, 5.495, 22.342], [1.479, 8.151, 17.308], [3.607, 8.683, 13.18], [5.409, 10.122, 11.695], [7.626, 1.742, 13.98], [0.387, 10.14, 12.676], [1.24, 5.865, 11.335], [10.346, 0.123, 19.908], [7.784, 9.33, 18.484], [0.463, 0.276, 18.216], [4.702, 10.13, 13.384], [7.153, 5.741, 17.049], [3.116, 8.765, 14.94], [1.575, 0.497, 15.961], [1.447, 3.254, 18.213], [10.599, 4.695, 15.306], [2.218, 5.538, 12.704], [8.841, 9.019, 17.138], [8.215, 7.38, 14.752], [5.072, 9.622, 16.038], [9.442, 4.912, 12.028], [3.068, 6.966, 19.465], [5.598, 2.96, 12.511], [10.019, 7.526, 12.501]]}, "notes_on_the_results": {"known_limit": "Where our DFT code holds a lanthanide's 4f shell in the core, it uses pslibrary's PAW files with an added f projector. That projector was set by agreement with VASP, so a repeat in VASP isn't wholly independent. "}, "run_times": ["melt and quench of 2 cells with the learned potential PET-MAD, 64 runs (167 atoms): 2,354 to 7,652 s each on 4 vCPUs (AMD EPYC, Intel Xeon).", "r²SCAN relaxation in our DFT code, 128 runs (167 atoms): 115 to 1,089 s each on 16 vCPUs (AMD EPYC, Intel Xeon).", "HSE06 single point in our DFT code, 4 runs (167 atoms): 449 to 905 s each on 16 vCPUs (AMD EPYC, Intel Xeon)."]}